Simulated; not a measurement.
{"formula": "Sr2Pd3Sn", "space_group": "R-3m", "property": "band gap", "method": {"name": "HSE06, without phonons or spin–orbit coupling", "program": "dft", "known_error": "In our tests HSE06 closed several narrow gaps, of up to 0.3 eV, and an optical one of 0.75 eV. A zero can also be false where the real crystal has a lower symmetry."}, "values": {"band_gap_eV": 0.0, "band_gap_with_spin_orbit_eV": null}, "structure": {"cell": {"a": 5.904, "c": 13.121}, "sites": [["Sr", "6c", 0, 0, 0.3727], ["Pd", "9d", 0.5, 0, 0.5], ["Sn", "3a", 0, 0, 0]], "relaxed_in": "r²SCAN", "starting_structure": "a calculated one from the Alexandria database"}, "ground_state": {"method": "r²SCAN", "program": "dft", "energy_above_hull_meV_per_atom": 16, "band_gap_eV": 0.0, "band_gap_with_spin_orbit_eV": 0.0, "magnetic_order": "none"}, "notes_on_the_results": {"notes": ["HSE06 with spin–orbit coupling wasn't run, since so plain a metal would have no gap with it either."]}, "run_times": {"this_property": ["HSE06 single point with band energies (6 atoms, 5×5×5 k-mesh, bands at 8 k-points): 87 s on 16 vCPUs (AMD EPYC)."]}}